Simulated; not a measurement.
{"material": "amorphous SiO₂/largely crystalline HfO₂ with an oxide layer of 50% Al and 50% Mg", "family": "dipole layers between amorphous silica and largely crystalline hafnia", "design": {"dopant": "Al", "codopant": "Mg", "share": 50}, "added_cations_1e14_per_cm2": {"Al": 3.63, "Mg": 3.63}, "method": "Learned potentials made this structure. NEP89 quenched the two films, and PET-MAD relaxed them, and then, with every mass set to 25 u, melted the middle of the stack at 5000 K, held it at 3200 K for 4.5 ps, cooled it to 1400 K in 9 ps and then to 100 K, and relaxed it. r²SCAN at 500 eV (PAW, Γ point, dipole correction) then relaxed it for up to 12 steps, towards 0.12 eV/Å. Atoms tagged 0 stayed where the potentials put them, and those tagged 2 moved as one body. The undoped stacks' and crystalline oxides' values were calculated beforehand in the DFT code, with the same PAW files. A threshold shift is the vacuum step of a blank, which is the same stack with a layer of HfO₂, less this stack's.", "check_against_measurements": "This method missed its check: for six elements, differences between mean shifts were 0.32 V off, where 0.25 was allowed and predicting no change gives 0.44. That supports a large change's direction, and not its size. The other quantities are unchecked. Measured with Al alone, in other stacks: +40 mV for each 10¹⁴/cm² (Suarez-Segovia et al., IEEE Electron Device Letters), and +0.12 V for 0.56 nm of its oxide (Zheng et al., IEEE Transactions on Electron Devices, 2022).", "limits": "There is no silicon channel, gate metal or fixed charge, and the layer was put at the interface by hand. The potentials have no explicit long-range electrostatics. PET-MAD's energies favour large dipoles more than r²SCAN's do, so it probably exaggerates differences between layers. The slab's free faces can set its gap. The melt's height is fixed by an assumed volume for each oxide, which the added thickness mostly repeats.", "note": "This is one small glass. Its step scatters from glass to glass by 0.6 to 1.2 V, depending on the layer, so only the mean of many is a prediction. A state's shares are as the DFT code divides it among the atoms, and another division would give other shares.", "zero_of_the_shifts": "The blank only adds HfO₂ to HfO₂, which should shift nothing, yet its vacuum step lies 0.26 ± 0.05 V from that of the stack with no layer, for an unknown cause. So the zero of these shifts is unsure by about that much, and those from the blank were mostly more negative than the measured ones.", "threshold_shift_of_all_cells_V": {"mean": -0.264, "standard_error": 0.083, "cells": 128, "mean_from_the_stack_with_no_layer": 0.0}, "r2SCAN": {"vacuum_step_hafnia_less_silica_eV": -1.0, "slab_gap_eV": 4.205, "highest_filled_state_shares": {"O": 0.94, "Si": 0.04, "Hf": 0.0, "Al": 0.0, "Mg": 0.02}, "lowest_empty_state_shares": {"O": 0.45, "Si": 0.02, "Hf": 0.51, "Al": 0.01, "Mg": 0.01}, "threshold_shift_V": -0.5, "largest_force_left_eV_per_angstrom": 0.108, "dopants": {"Al": {"effective_coordination_number": 4.21, "oxygen_bond_angstrom": 1.797, "share_of_its_oxygens_on_Si": 0.33, "share_of_its_oxygens_on_Hf": 0.6}, "Mg": {"effective_coordination_number": 4.52, "oxygen_bond_angstrom": 2.067, "share_of_its_oxygens_on_Si": 0.65, "share_of_its_oxygens_on_Hf": 0.35}}, "Si_O_Si_bridges": 40, "oxygens_on_one_Si": 16, "O_O_bonds": 0}, "structure_from_the_learned_potentials": {"cell_angstrom": [10.5, 10.5, 28.0], "elements": "O Si O O O O Si O O O Si O O O Si O O Si O Si O Si O O O Si O Si Si O Si Si O O O O Si O O O O O Si O O O O O Si Si Si Si O O O O O O O O Si O O Si Si Si O O Si O Si O O Hf O Hf Hf Hf Hf O Hf O Hf Hf O O Hf O Hf O Hf O Hf O O Hf O O O Hf O Hf O O O O O O O O O O Hf O O O O O O O O O O O Hf Hf Hf O Hf O O Hf O O O O Hf O Hf O Hf O O O Al Al Mg O O Al O O Mg O O Al O O O Mg Mg O", "tags": "010100001001101001000101011101000010001111011110110101011011111010010011112211221221121212112222111112212221122121222111122212211112121112222121111111111111111111", "positions_angstrom": [[2.121, 7.28, 5.18], [6.645, 9.179, 9.767], [10.264, 1.556, 7.915], [5.582, 6.696, 15.415], [2.691, 8.242, 7.67], [8.355, 8.876, 6.735], [4.831, 10.38, 6.064], [0.05, 10.174, 5.954], [8.181, 9.773, 9.851], [6.27, 8.581, 8.303], [0.687, 0.964, 6.692], [3.587, 9.082, 11.658], [1.509, 2.737, 9.845], [10.127, 7.461, 5.551], [3.055, 8.053, 12.798], [0.096, 8.623, 7.967], [5.405, 4.219, 6.33], [6.084, 4.964, 9.832], [1.073, 3.748, 7.52], [0.381, 2.865, 8.674], [3.674, 9.359, 5.486], [8.31, 3.26, 10.274], [3.021, 3.514, 5.657], [9.285, 7.39, 11.069], [0.8, 4.905, 5.196], [4.868, 8.208, 15.291], [6.065, 8.978, 14.463], [2.501, 3.578, 15.704], [0.868, 6.426, 5.764], [7.375, 6.472, 12.726], [1.425, 3.586, 5.945], [3.498, 0.993, 8.287], [4.831, 1.484, 5.59], [4.603, 10.494, 7.656], [8.154, 0.045, 12.594], [6.742, 6.724, 6.573], [9.913, 8.779, 6.505], [4.023, 2.496, 7.889], [3.365, 0.701, 9.899], [1.951, 5.193, 10.939], [1.25, 4.257, 15.022], [4.016, 3.741, 15.181], [6.857, 8.356, 6.817], [4.929, 5.003, 10.951], [3.576, 6.499, 12.518], [9.576, 3.618, 9.307], [6.823, 3.527, 9.662], [1.055, 6.288, 7.383], [3.505, 5.136, 11.672], [9.736, 4.094, 12.746], [1.317, 7.613, 8.273], [7.757, 6.954, 11.237], [0.813, 2.128, 5.542], [1.449, 7.987, 12.936], [2.126, 0.716, 7.434], [4.776, 0.775, 12.441], [3.138, 3.556, 12.079], [6.137, 9.443, 5.821], [8.318, 1.711, 10.61], [1.203, 7.563, 9.853], [4.29, 0.012, 11.14], [0.444, 3.206, 12.134], [0.577, 6.679, 15.81], [5.452, 5.758, 6.944], [8.793, 0.268, 11.088], [3.242, 7.932, 6.152], [4.287, 6.706, 6.337], [5.62, 10.287, 10.214], [4.372, 2.923, 6.346], [5.309, 5.519, 8.55], [1.726, 3.539, 11.236], [6.628, 8.086, 10.945], [6.56, 9.676, 16.955], [7.835, 5.766, 17.411], [2.574, 3.409, 20.799], [4.324, 4.823, 21.284], [4.534, 5.962, 17.357], [9.53, 3.22, 18.579], [4.324, 10.07, 21.298], [6.078, 5.935, 21.004], [5.998, 8.764, 18.549], [9.573, 3.405, 20.803], [0.824, 4.82, 21.284], [2.488, 8.768, 18.54], [2.639, 4.458, 17.167], [2.574, 0.683, 21.002], [9.634, 8.896, 18.738], [4.323, 8.696, 22.77], [0.808, 0.653, 16.571], [7.82, 3.448, 22.757], [7.712, 0.718, 17.307], [9.086, 8.477, 14.36], [9.575, 2.154, 22.386], [2.573, 8.657, 20.814], [4.32, 3.451, 22.755], [0.825, 10.069, 21.298], [8.398, 5.865, 15.415], [7.853, 4.593, 19.076], [4.439, 4.668, 19.07], [1.03, 5.936, 17.636], [7.752, 9.823, 19.18], [7.826, 4.821, 21.288], [0.824, 6.255, 22.815], [9.566, 10.302, 17.291], [4.325, 1.012, 22.815], [6.071, 3.411, 20.8], [6.072, 8.658, 20.815], [0.868, 4.519, 19.188], [6.085, 6.757, 18.275], [0.825, 1.011, 22.816], [0.827, 3.449, 22.755], [10.249, 5.577, 13.154], [2.574, 7.402, 22.394], [2.254, 2.066, 16.237], [7.83, 6.255, 22.818], [9.574, 0.678, 21.007], [6.076, 0.683, 21.004], [0.627, 7.518, 18.69], [4.196, 2.091, 18.824], [0.23, 0.03, 14.744], [8.523, 7.511, 17.851], [9.575, 5.933, 21.0], [9.572, 8.654, 20.813], [4.324, 6.256, 22.814], [5.925, 3.094, 18.693], [7.823, 10.068, 21.3], [6.074, 2.159, 22.385], [1.839, 9.522, 16.776], [2.511, 3.052, 18.745], [6.061, 1.969, 16.908], [8.99, 2.398, 16.675], [2.575, 2.159, 22.384], [4.269, 9.609, 19.151], [2.573, 5.935, 20.999], [8.0, 0.707, 15.045], [0.917, 9.936, 19.227], [7.459, 7.343, 14.414], [7.824, 1.01, 22.82], [9.576, 7.401, 22.394], [0.824, 8.696, 22.77], [6.076, 7.404, 22.396], [2.878, 6.78, 18.165], [7.82, 8.695, 22.771], [9.751, 4.836, 17.259], [10.227, 5.274, 15.012], [5.592, 3.196, 15.681], [0.595, 6.735, 11.637], [4.39, 8.248, 16.868], [8.529, 4.048, 11.688], [9.115, 10.206, 14.1], [3.543, 8.356, 14.35], [0.744, 2.06, 18.347], [10.132, 8.816, 10.006], [6.67, 2.816, 14.412], [10.319, 10.393, 11.068], [8.261, 2.486, 15.044], [6.053, 4.461, 16.957], [9.362, 3.556, 14.23], [7.78, 2.046, 18.901], [6.324, 0.534, 13.58], [0.695, 8.389, 14.76], [7.387, 5.868, 10.101]]}, "structure_after_r2SCAN": {"cell_angstrom": [10.5, 10.5, 28.0], "elements": "O Si O O O O Si O O O Si O O O Si O O Si O Si O Si O O O Si O Si Si O Si Si O O O O Si O O O O O Si O O O O O Si Si Si Si O O O O O O O O Si O O Si Si Si O O Si O Si O O Hf O Hf Hf Hf Hf O Hf O Hf Hf O O Hf O Hf O Hf O Hf O O Hf O O O Hf O Hf O O O O O O O O O O Hf O O O O O O O O O O O Hf Hf Hf O Hf O O Hf O O O O Hf O Hf O Hf O O O Al Al Mg O O Al O O Mg O O Al O O O Mg Mg O", "tags": "010100001001101001000101011101000010001111011110110101011011111010010011112211221221121212112222111112212221122121222111122212211112121112222121111111111111111111", "positions_angstrom": [[2.121, 7.28, 5.18], [6.646, 9.171, 9.76], [10.264, 1.556, 7.915], [5.606, 6.723, 15.306], [2.691, 8.242, 7.67], [8.355, 8.876, 6.735], [4.831, 10.38, 6.064], [0.05, 10.174, 5.954], [8.191, 9.727, 9.816], [6.27, 8.581, 8.303], [0.687, 0.964, 6.692], [3.604, 9.018, 11.56], [1.504, 2.674, 9.829], [10.127, 7.461, 5.551], [3.047, 8.003, 12.698], [0.096, 8.623, 7.967], [5.405, 4.219, 6.33], [6.078, 4.897, 9.795], [1.073, 3.748, 7.52], [0.381, 2.865, 8.674], [3.674, 9.359, 5.486], [8.3, 3.226, 10.161], [3.021, 3.514, 5.657], [9.28, 7.337, 10.979], [0.8, 4.905, 5.196], [4.878, 8.228, 15.169], [6.057, 8.985, 14.307], [2.398, 3.556, 15.553], [0.868, 6.426, 5.764], [7.381, 6.408, 12.637], [1.425, 3.586, 5.945], [3.498, 0.993, 8.287], [4.831, 1.484, 5.59], [4.603, 10.494, 7.656], [8.112, 0.138, 12.494], [6.742, 6.724, 6.573], [9.913, 8.779, 6.505], [4.023, 2.496, 7.889], [3.364, 0.678, 9.883], [1.945, 5.127, 10.871], [1.132, 4.191, 14.864], [3.896, 3.695, 14.985], [6.857, 8.356, 6.817], [4.933, 4.883, 10.924], [3.564, 6.443, 12.428], [9.589, 3.67, 9.265], [6.814, 3.472, 9.542], [1.055, 6.288, 7.383], [3.496, 5.063, 11.613], [9.666, 4.044, 12.652], [1.317, 7.613, 8.273], [7.758, 6.899, 11.154], [0.813, 2.128, 5.542], [1.444, 7.954, 12.849], [2.126, 0.716, 7.434], [4.668, 0.763, 12.429], [3.101, 3.503, 12.069], [6.137, 9.443, 5.821], [8.385, 1.666, 10.381], [1.217, 7.549, 9.849], [4.273, -0.02, 11.113], [0.392, 3.163, 12.067], [0.506, 6.658, 15.639], [5.452, 5.758, 6.944], [8.797, 0.266, 11.006], [3.242, 7.932, 6.152], [4.287, 6.706, 6.337], [5.65, 10.291, 10.245], [4.372, 2.923, 6.346], [5.309, 5.519, 8.55], [1.703, 3.488, 11.213], [6.63, 8.037, 10.895], [6.345, 9.72, 16.792], [7.698, 5.772, 17.215], [2.426, 3.408, 20.601], [4.176, 4.822, 21.086], [4.421, 5.973, 17.194], [9.384, 3.228, 18.405], [4.176, 10.069, 21.1], [5.931, 5.934, 20.806], [5.854, 8.749, 18.378], [9.425, 3.404, 20.605], [0.676, 4.82, 21.086], [2.354, 8.744, 18.369], [2.546, 4.488, 16.974], [2.426, 0.682, 20.804], [9.489, 8.879, 18.538], [4.175, 8.695, 22.572], [0.711, 0.625, 16.49], [7.672, 3.447, 22.559], [7.563, 0.711, 17.165], [9.07, 8.507, 14.206], [9.427, 2.153, 22.188], [2.425, 8.656, 20.616], [4.173, 3.45, 22.557], [0.677, 10.068, 21.1], [8.328, 5.856, 15.252], [7.727, 4.612, 18.883], [4.306, 4.667, 18.883], [0.927, 5.933, 17.473], [7.612, 9.818, 18.984], [7.678, 4.82, 21.09], [0.676, 6.254, 22.617], [9.429, 10.312, 17.119], [4.177, 1.011, 22.617], [5.923, 3.41, 20.602], [5.924, 8.657, 20.617], [0.749, 4.515, 18.996], [5.961, 6.739, 18.138], [0.677, 1.01, 22.618], [0.679, 3.448, 22.557], [10.178, 5.531, 13.03], [2.427, 7.401, 22.196], [2.167, 2.08, 16.21], [7.682, 6.254, 22.62], [9.426, 0.677, 20.809], [5.928, 0.682, 20.806], [0.483, 7.511, 18.514], [4.061, 2.096, 18.667], [0.148, 0.122, 14.639], [8.353, 7.549, 17.6], [9.428, 5.932, 20.802], [9.424, 8.653, 20.615], [4.176, 6.255, 22.616], [5.782, 3.095, 18.509], [7.675, 10.067, 21.102], [5.927, 2.158, 22.187], [1.699, 9.441, 16.564], [2.374, 3.047, 18.535], [5.92, 1.976, 16.728], [8.8, 2.442, 16.551], [2.427, 2.158, 22.186], [4.122, 9.602, 18.964], [2.425, 5.934, 20.801], [7.908, 0.689, 14.942], [0.781, 9.947, 18.998], [7.452, 7.365, 14.274], [7.677, 1.009, 22.622], [9.428, 7.4, 22.196], [0.677, 8.695, 22.572], [5.928, 7.403, 22.198], [2.763, 6.779, 18.015], [7.672, 8.694, 22.573], [9.639, 4.852, 17.078], [10.127, 5.243, 14.899], [5.476, 3.188, 15.489], [0.578, 6.683, 11.585], [4.294, 8.205, 16.717], [8.449, 3.938, 11.616], [9.057, 10.239, 13.984], [3.555, 8.313, 14.229], [0.579, 2.056, 18.21], [10.143, 8.792, 9.999], [6.559, 2.753, 14.235], [10.315, 10.361, 11.068], [8.142, 2.468, 14.908], [5.923, 4.466, 16.755], [9.257, 3.531, 14.127], [7.62, 2.045, 18.757], [6.261, 0.592, 13.497], [0.679, 8.422, 14.664], [7.39, 5.793, 10.044]]}, "run_times": ["melt and quench of 2 cells with the learned potential PET-MAD, 64 runs (162 atoms): 2,383 to 5,736 s each on 4 vCPUs (AMD EPYC, Intel Xeon).", "r²SCAN relaxation, 128 runs (162 atoms): 90 to 1,083 s each on 16 vCPUs (AMD EPYC, Intel Xeon).", "HSE06 single point, 4 runs (162 atoms): 473 to 665 s each on 16 vCPUs (AMD EPYC, Intel Xeon)."]}